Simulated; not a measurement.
{"formula": "KDyP4O12", "space_group": "C2/c", "property": "electric field gradients and quadrupole couplings", "method": {"name": "r²SCAN", "program": "our DFT code", "known_error": "In our tests on 74 crystals, 83 quadrupole couplings of various elements lay typically 10% from the measured ones, and within 25% four times in five, though small ones can be far off."}, "notes": ["The gradients are for atoms at rest. Vzz is the tensor's principal value of largest size. A coupling is the size of eQVzz/h, for the isotope's tabulated quadrupole moment Q (Stone, IAEA, INDC(NDS)-0833, 2021). A site's number counts its element's sites in the structure's order.", "Any hyperfine field from the 4f moments of Dy is left out.", "The remaining notes are on the crystal's structure and ground state.", "Dy is calculated as trivalent, with its 4f electrons held in the core, so their moment and levels are left out. Its PAW file is pslibrary's, regenerated with an added f projector that was set by agreement with VASP.", "The gap in r²SCAN is usually too narrow, but the 4f levels that are left out, above all Pr's and Tb's, can really lie inside a wide gap, and make the real one narrower still."], "caution": "Some of these results are doubtful; see the notes after them.", "structure": {"cell": {"a": 7.808, "b": 12.318, "c": 10.427, "beta": 111.04}, "sites": [["K", "4e", 0, 0.1838, 0.25], ["Dy", "4e", 0, 0.8808, 0.25], ["P", "8f", 0.0427, 0.3283, 0.9976], ["P", "8f", 0.2193, 0.4767, 0.4396], ["O", "8f", 0.0567, 0.2418, 0.601], ["O", "8f", 0.068, 0.4288, 0.9105], ["O", "8f", 0.0982, 0.3707, 0.4324], ["O", "8f", 0.1455, 0.0107, 0.4177], ["O", "8f", 0.2132, 0.3, 0.1146], ["O", "8f", 0.2195, 0.0284, 0.6789]], "relaxed_in": "r²SCAN", "starting_structure": "a measured one from the Crystallography Open Database"}, "values": {"sites": {"K": {"Vzz_1e21_V_per_m2": -1.45, "asymmetry": 0.34, "Vzz_axis": "along b", "isotope": "39K", "quadrupole_coupling_size_MHz": 2.11, "highest_NQR_line_MHz": 1.08}, "Dy": {"Vzz_1e21_V_per_m2": null}, "P1": {"Vzz_1e21_V_per_m2": -7.42, "asymmetry": 0.67}, "P2": {"Vzz_1e21_V_per_m2": -7.94, "asymmetry": 0.6}, "O1": {"Vzz_1e21_V_per_m2": 8.53, "asymmetry": 0.13, "isotope": "17O", "quadrupole_coupling_size_MHz": 5.28, "highest_NQR_line_MHz": 1.58}, "O2": {"Vzz_1e21_V_per_m2": 13.5, "asymmetry": 0.25, "isotope": "17O", "quadrupole_coupling_size_MHz": 8.37, "highest_NQR_line_MHz": 2.48}, "O3": {"Vzz_1e21_V_per_m2": 13.7, "asymmetry": 0.44, "isotope": "17O", "quadrupole_coupling_size_MHz": 8.5, "highest_NQR_line_MHz": 2.46}, "O4": {"Vzz_1e21_V_per_m2": 8.64, "asymmetry": 0.34, "isotope": "17O", "quadrupole_coupling_size_MHz": 5.35, "highest_NQR_line_MHz": 1.57}, "O5": {"Vzz_1e21_V_per_m2": 8.67, "asymmetry": 0.36, "isotope": "17O", "quadrupole_coupling_size_MHz": 5.37, "highest_NQR_line_MHz": 1.57}, "O6": {"Vzz_1e21_V_per_m2": 8.74, "asymmetry": 0.21, "isotope": "17O", "quadrupole_coupling_size_MHz": 5.41, "highest_NQR_line_MHz": 1.61}}}, "ground_state": {"method": "r²SCAN", "program": "our DFT code", "energy_above_hull_meV_per_atom": 0, "magnetic_order_without_4f_moments": "none"}, "notes_on_the_results": {"notes": ["In 10²¹ V/m², Vzz comes out as −3.36 (asymmetry 0.93) at Dy. That isn't given as a value, since the 4f electrons are frozen as a round shell, which leaves out their own gradient.", "Where the asymmetry is near 1, Vzz's sign and axis say little."]}, "run_times": {"this_property": ["Our DFT code, r²SCAN single point with electric field gradients (36 atoms, 100 k-points): 19 s on 16 vCPUs (AMD EPYC)."]}}